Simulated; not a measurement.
{"formula": "SrYAgSe3", "space_group": "P2_1/m", "property": "band gap", "method": {"name": "HSE06, without phonons or spin–orbit coupling, but for the values that name the coupling", "program": "dft", "known_error": "In our tests on 80 compounds of Cu or Ag, HSE06 missed the measured gap by 0.35 eV on average, and was usually too narrow."}, "notes": ["Coordinates of k are in the reciprocal axes of the conventional cell."], "structure": {"cell": {"a": 8.38, "b": 4.149, "c": 9.247, "beta": 104.41}, "sites": [["Ag", "2e", 0.0893, 0.25, 0.0846], ["Sr", "2e", 0.2, 0.25, 0.7439], ["Y", "2e", 0.6769, 0.25, 0.665], ["Se", "2e", 0.0964, 0.25, 0.3712], ["Se", "2e", 0.562, 0.25, 0.3441], ["Se", "2e", 0.7387, 0.25, 0.9837]], "relaxed_in": "r²SCAN+rVV10", "starting_structure": "a calculated one from the Alexandria database"}, "values": {"band_gap_eV": 1.69, "gap_type": "indirect", "valence_top_at": "Γ", "conduction_bottom_at": "zone-boundary point k = (0, 0, 0.5)", "least_direct_gap_eV": 1.76, "least_direct_gap_at": "zone-boundary point k = (0, 0, 0.5)", "band_gap_with_spin_orbit_eV": 1.66}, "ground_state": {"method": "r²SCAN+rVV10", "program": "dft", "energy_above_hull_meV_per_atom": 0, "band_gap_eV": 1.21, "magnetic_order": "none"}, "notes_on_the_results": {"notes": ["The gap with spin–orbit coupling is HSE06's, less the 0.03 eV that the coupling takes from the gap in r²SCAN on this structure."]}, "run_times": {"this_property": ["HSE06 single point with band energies (12 atoms, 48 k-points, bands at 3 k-points): 46 s on 16 vCPUs (AMD EPYC).", "r²SCAN single point, 2 runs (12 atoms): 17 s (36 k-points) and 29 s (140 k-points) on 4 vCPUs (AMD EPYC).", "r²SCAN single point with band energies (12 atoms, 36 k-points, bands at 85 k-points): 16 s on 16 vCPUs (AMD EPYC).", "r²SCAN single point with band energies, 2 runs (12 atoms, 36 k-points): 13 s (bands at 10 k-points) and 15 s (bands at 24 k-points) on 4 vCPUs (AMD EPYC).", "r²SCAN+SOC single point with band energies (12 atoms, 36 k-points, with a search for the band edges over many further k-points): 22 s on 16 vCPUs (AMD EPYC).", "Together these used 27 vCPU-minutes.", "Of these, the runs added for a study of the band edges with spin–orbit coupling (methods run: r²SCAN, r²SCAN+SOC) used 15 vCPU-minutes.", "A calculation may also rest on runs that weren't added for it."]}}